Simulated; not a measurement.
{"formula": "Sr3Fe2O7", "space_group": "I4/mmm", "property": "relaxed structure and formation energy", "method": {"name": "r²SCAN", "program": "dft", "known_error": "On oxides and halides in our tests, it missed measured formation enthalpies by 0.07 eV per atom and volumes by 1% on average. Its competing phases and elements may have used any of our builds. Put on one zero, their energies agreed within 0.13 meV per atom in nine of ten, but about one magnetic run in fifty ended in another state."}, "notes": ["A learned potential took the relaxation's first steps, and DFT finished it. No distortion of lower symmetry was looked for, except any that an order of spins or orbitals brings, so the crystal may be unstable against one.", "The hull is built from a list of measured and predicted phases of these elements, in the same method. Most of those were relaxed by a learned potential and then loosely by DFT, which in a few left the potential's cell as it was.", "In our tests the cohesive energies of 22 transition metals missed by 0.4 eV per atom on average, and a compound carries its elements' errors in proportion.", "The states at the Fermi level are averaged over about 0.1 eV.", "A label such as Sr1 counts that element's sites, in the structure's order.", "Without a U, r²SCAN can turn an insulating oxide or halide with moments into a metal.", "r²SCAN can give a metal moments that are too large, or that the real one lacks, and can choose the wrong order."], "caution": "Some of these results are doubtful; see the notes after them.", "values": {"formation_energy_eV_per_atom": -2.428, "energy_above_hull_meV_per_atom": 0, "cohesive_energy_eV_per_atom": 5.31, "band_gap_eV": 0.0, "states_at_fermi_level_per_eV_per_atom": 0.12, "unenhanced_sommerfeld_coefficient_mJ_per_K2_per_mol_of_atoms": 0.28, "density_g_per_cm3": 5.49, "volume_Å3_per_atom": 12.27, "magnetic_order": "antiferromagnetic", "kind_of_order_is_decided_in_this_method": false, "net_moment_μB_per_formula_unit": 0.0, "dimensions_of_bonding": 3, "is_polar": false, "nearest_neighbours_Å": {"Fe–O": 1.91, "Sr–O": 2.51}, "neighbours": {"Sr1": "12 O (4 at 2.70 and 8 at 2.71 Å) [SrO₁₂ cuboctahedron]", "Sr2": "9 O (1 at 2.51, 4 at 2.60 and 4 at 2.71 Å)", "Fe": "6 O (4 at 1.91, 1 at 1.93 and 1 at 1.94 Å) [FeO₆ octahedron]", "O1": "2 Fe at 1.94 Å (180° apart) and 4 Sr at 2.70 Å", "O2": "1 Fe at 1.93 Å and 5 Sr (1 at 2.51 and 4 at 2.71 Å)", "O3": "2 Fe at 1.91 Å (178° apart) and 4 Sr (2 at 2.60 and 2 at 2.71 Å)"}, "shortest_distances_of_other_pairs_Å": {"Sr–Fe": 3.22, "Sr–Sr": 3.68, "Fe–Fe": 3.82}, "lowest_mixture_of_other_formulas": [{"formula": "Sr4Fe3O10", "space_group": "I4/mmm", "share_of_atoms": 0.708, "formation_energy_eV_per_atom": -2.388, "structure_is_from": "Alexandria"}, {"formula": "Sr2FeO4", "space_group": "I4/mmm", "share_of_atoms": 0.292, "formation_energy_eV_per_atom": -2.528, "structure_is_from": "the Materials Project"}], "energy_above_that_mixture_meV_per_atom": 0}, "measured": ["The measured magnetic order is antiferromagnetic, in an incommensurate pattern, by neutron diffraction, on a single crystal, at low temperature (Peets et al., arXiv:1302.1815, 2013).", "The measured ordered moment of its Fe atoms is 3.58 ± 0.11 μB, the in-plane moment of an elliptical helix, smaller along c, at 10 K, by neutron diffraction, on a single crystal (Kim et al., Physical Review Letters, 2014).", "The measured Néel temperature is 115 K, by magnetometry and neutron diffraction, on a single crystal (Peets et al., arXiv:1302.1815, 2013).", "A real order can be non-collinear, or repeat over a longer distance than any of the few arrangements that are calculated.", "An ordered moment that is measured by neutrons includes the orbital part, and in an antiferromagnet is lowered by zero-point fluctuations of the spins, while a calculated one is the spin within a sphere.", "Measured on Sr3Fe2O7 (P4/mmm): volume 12.60 Å³/atom (diffraction)."], "structure": {"cell": {"a": 3.824, "c": 20.13}, "sites": [["Sr", "2a", 0, 0, 0], ["Sr", "4e", 0, 0, 0.183], ["Fe", "4e", 0, 0, 0.4034], ["O", "2b", 0, 0, 0.5], ["O", "4e", 0, 0, 0.3076], ["O", "8g", 0, 0.5, 0.0952]], "relaxed_in": "r²SCAN", "before_relaxation": {"source": "a calculated one from the Materials Project", "space_group": "I4/mmm", "cell": {"a": 3.825, "c": 20.184}, "sites": [["Sr", "2a", 0, 0, 0], ["Sr", "4e", 0, 0, 0.1832], ["Fe", "4e", 0, 0, 0.4034], ["O", "2b", 0, 0, 0.5], ["O", "4e", 0, 0, 0.3075], ["O", "8g", 0, 0.5, 0.0952]]}}, "notes_on_the_results": {"notes": ["In r²SCAN+U the crystal comes out ferromagnetic instead.", "Through its 12 O, Sr1 shares faces with 6 Sr and 8 Fe, and corners with 12 Sr. Through its 9 O, Sr2 shares faces with 5 Sr and 4 Fe, edges with 4 Sr, and corners with 8 Sr and 1 Fe. Through its 6 O, Fe shares faces with 8 Sr, and corners with 1 Sr and 5 Fe (Fe–O–Fe 178 to 180°).", "The formation energy is relative to fcc Sr (ferromagnetic in r²SCAN, unlike the real metal; the moments lower that metal by about 8 meV per Sr atom), ferromagnetic bcc Fe and O₂ molecules.", "No other structure of this formula was found to lie lower.", "The relaxed crystal is itself among the listed phases, one from the Materials Project, and the Materials Project or the COD lists a sample in its space group.", "The magnetic order is undecided, since the lowest states are too close to rank with confidence."]}, "run_times": {"relaxation_and_ground_state": ["r²SCAN single point, 5 runs (12 atoms): from 11 s (243 k-points, light settings) to 23 s (243 k-points, spin-polarised, light settings) on 4 vCPUs (AMD EPYC), summing to 81 s.", "r²SCAN single point, 11 runs (spin-polarised): from 6 s (24 atoms, 100 k-points, light settings) to 41 s (48 atoms, 144 k-points, light settings) on 16 vCPUs (AMD EPYC), summing to 2.5 min.", "r²SCAN relaxation, 3 runs (spin-polarised): from 13 s (12 atoms, 256 k-points, 7 steps) to 28 s (24 atoms, 392 k-points, 5 steps) on 16 vCPUs (AMD EPYC), summing to 56 s.", "r²SCAN single point with band energies (24 atoms, 392 k-points, bands at 111 k-points, spin-polarised): 50 s on 16 vCPUs (AMD EPYC).", "Together these used 74 vCPU-minutes."]}}